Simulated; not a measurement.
{"formula": "CrGeON", "space_group": "Pmc2_1", "property": "magnetocrystalline anisotropy and orbital moments", "method": {"name": "r²SCAN with spin–orbit coupling, by second variation with a local stand-in for r²SCAN's exchange–correlation kernel in the spins' response", "program": "dft", "known_error": "Our tests hardly cover such a crystal, and so don't give its error."}, "notes": ["Orbital moments are means over a site's atoms, within atomic spheres, in second variation, and positive where parallel to the atom's spin.", "The finest k-mesh has 720 points, with 112 empty bands and a smearing of 0.05 eV.", "The anisotropy is for 0 K, and includes the dipolar energy. We haven't tested the orbital moments against measurements.", "The remaining notes are on the crystal's structure and ground state.", "r²SCAN can choose the wrong magnetic order, or give one to a crystal that really has none."], "caution": "Some of these results are doubtful; see the notes after them.", "structure": {"cell": {"a": 3.061, "b": 6.001, "c": 5.209}, "sites": [["Cr", "2a", 0, 0.1004, 0], ["Ge", "2b", 0.5, 0.3748, 0.4397], ["O", "2a", 0, 0.24, 0.5687], ["N", "2b", 0.5, 0.3511, 0.092]], "relaxed_in": "r²SCAN", "starting_structure": "a calculated one from the Open Quantum Materials Database"}, "values": {"anisotropy_constant_MJ_per_m3": 0.22, "anisotropy_energy_meV_per_magnetic_atom": 0.065, "easy_axis": "c", "hard_axis": "b", "direction_is_clear_of_the_known_error": null, "orbital_moments_μB": {"spins along c": {"Cr": -0.023}, "spins along a": {"Cr": -0.018}}}, "ground_state": {"method": "r²SCAN", "program": "dft", "energy_above_hull_meV_per_atom": 659, "magnetic_order": "antiferromagnetic"}, "notes_on_the_results": {"notes": ["In the calculated order, spins are opposed in all of the Cr–Cr pairs at 2.87 Å and in all at 3.06 Å. The real crystal's pattern can be another.", "These values may be far off, even in sign, since it is an insulator whose Cr has 4 of one spin's d orbitals, and none of the other's, over 80% full.", "Spin–orbit coupling is added to the collinear state by second variation. In r²SCAN the spin moments within atomic spheres are Cr ±3.14, O ±0.03 μB. Without spin–orbit coupling, and on a rough k-mesh, the gap is about 0.2 eV.", "The easiest direction comes out as c. Spins along a cost 0.065 meV per magnetic atom more, and along b, the hardest, 0.152. The barrier between the first two is K = 0.219 MJ/m³, to within about 0.001 from the k-points and their smearing. In our tests on insulators semilocal functionals have missed by as much as this K, so which direction is easiest is in some doubt.", "In meV per magnetic atom, the energy along a less that along c is made of +0.067 from spin–orbit coupling in second variation and −0.001 from the dipolar fields of every atom's moment, an anion's too (without a sample's shape). Half the change in each element's spin–orbit energy is Cr +0.071, Ge −0.002, O −0.002, N −0.001. That splits what two elements cause together equally between them, and would add up to the first part if second order were exact.", "The remaining notes are on the crystal's structure and ground state.", "The crystal's relaxation moved far from the starting structure.", "Without a U, the gap in r²SCAN of a compound with moments on an open d shell can be several times too narrow."]}, "run_times": {"this_property": ["r²SCAN single point with force-theorem magnetic anisotropy, 2 runs (16 atoms, 90 k-points, spin-polarised): 41 s and 2.3 min (720-point k-mesh for the non-self-consistent bands) on 16 vCPUs (AMD EPYC).", "pymatgen, Ewald sums of magnetic dipoles: 1 s on 4 vCPUs (AMD EPYC).", "Together these used 48 vCPU-minutes."]}}